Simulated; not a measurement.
{"formula": "Tl2TiS4", "space_group": "Pbca", "property": "effective masses", "method": {"name": "r²SCAN+rVV10 without spin–orbit coupling or phonons, as the bare bands' conductivity masses, averaged over each edge's carriers at 300 K", "program": "The DFT code and BoltzTraP2 26.3.1"}, "notes": ["A carrier's mass is the harmonic mean over directions.", "The distance to the next band is the least at one k-point, among the states within 0.1 eV of the edge.", "Spin–orbit coupling on its heavy atoms can change the masses markedly.", "Spin–orbit coupling splits a degenerate valence top, and can make the holes' density-of-states mass lighter.", "Coordinates of k are in the reciprocal axes of the conventional cell.", "The remaining notes are on the crystal's structure and ground state.", "The gap in r²SCAN+rVV10 is typically 20 to 30% too narrow, by our tests."], "caution": "Some of these results are doubtful; see the notes after them.", "structure": {"cell": {"a": 6.404, "b": 21.971, "c": 9.49}, "sites": [["Tl", "8c", 0.0649, 0.196, 0.07], ["Tl", "8c", 0.1746, 0.5401, 0.3547], ["Ti", "8c", 0.0274, 0.1294, 0.677], ["S", "8c", 0.0554, 0.1622, 0.427], ["S", "8c", 0.1161, 0.5833, 0.0342], ["S", "8c", 0.1586, 0.5638, 0.6734], ["S", "8c", 0.2366, 0.7026, 0.7765]], "relaxed_in": "r²SCAN+rVV10", "starting_structure": "a calculated one from the Materials Project"}, "values": {"electron_mass_mₑ": 3.1, "electron_masses_by_direction_mₑ": {"along a": 2.4, "along b": 2.8, "along c": 5.5}, "electron_density_of_states_mass_mₑ": 4.7, "effective_density_of_conduction_states_at_300_K_per_cm3": 2.5e+20, "conduction_bottom_at": "near k = (0, 0.23, 0)", "distance_to_the_next_conduction_band_eV": 0.0, "hole_mass_mₑ": 1.2, "hole_masses_by_direction_mₑ": {"along a": 0.45, "along c": 3.9, "along b": 14}, "hole_density_of_states_mass_mₑ": 4.1, "effective_density_of_valence_states_at_300_K_per_cm3": 2.1e+20, "valence_top_at": "zone-boundary point k = (0, 0, 0.5)", "distance_to_the_next_valence_band_eV": 0.0}, "ground_state": {"method": "r²SCAN+rVV10", "program": "dft", "energy_above_hull_meV_per_atom": 0, "magnetic_order": "none"}, "notes_on_the_results": {"notes": ["Two bands meet at the valence top, to within 5 meV.", "A check of the slopes at some points suggests that the interpolation makes the electrons about 9% too heavy."], "on_the_method": {"known_error": "We have no test on bands as narrow as its electrons', whose masses depend strongly on the functional, and whose real carriers often hop as small polarons, while in our tests the holes' masses of nine semiconductors were 13% off HSE06's."}}, "run_times": {"this_property": ["r²SCAN+rVV10 single point with band energies, 7 runs (56 atoms, 8 k-points): from 14 s (bands at 2 k-points) to 7.9 min (bands at 320 k-points) on 16 vCPUs (Intel Xeon), summing to 29 min.", "BoltzTraP2, band interpolation and Boltzmann transport (56 atoms, 23 bands, 585 irreducible k-points): 15 s on 4 vCPUs (Intel Xeon).", "Together these used 7.8 vCPU-hours."]}}